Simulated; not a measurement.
{"formula": "C9H15NO7", "space_group": "P2_1", "property": "relaxed structure and formation energy", "method": {"name": "r²SCAN+rVV10", "program": "dft", "known_error": "On molecular and organic crystals with hydrogen in our tests, none with a Hubbard U, it put 14 formation energies 0.1 eV per atom below their measured enthalpies, and made volumes 5% too small, on average. Its competing phases and elements may have used any of our builds. Put on one zero, their energies agreed within 0.13 meV per atom in nine of ten, but about one magnetic run in fifty ended in another state."}, "notes": ["The hull is built from a list of measured and predicted phases of these elements, in the same method. Most of those were relaxed by a learned potential and then loosely by DFT, which in a few left the potential's cell as it was.", "The formation energy leaves out zero-point energy, which matters with so much hydrogen, and in our tests those of compounds rich in N–H bonds lay 0.06 to 0.19 eV per atom below their measured enthalpies.", "The cohesive energy is relative to free atoms, and not to free molecules.", "An organic compound can lie far above the hull and still keep, since its bonds change only over high barriers.", "The groups are judged by their atoms' distances, and leave out bonds to metals.", "A label such as C1 counts that element's sites, in the structure's order.", "The formation energy is relative to graphite, H₂ molecules, O₂ molecules and N₂ molecules.", "Our list of phases has no other structure of this formula, so none was compared.", "In a crystal of molecules, the gap in r²SCAN+rVV10 was typically 35 to 45% narrower than by G₀W₀ in our tests."], "values": {"formation_energy_eV_per_atom": -0.404, "energy_above_hull_meV_per_atom": 324, "cohesive_energy_eV_per_atom": 4.44, "band_gap_eV": 3.89, "gap_is_direct": false, "least_direct_gap_eV": 3.91, "density_g_per_cm3": 1.55, "volume_Å3_per_atom": 8.36, "magnetic_order": "none", "covalent_groups_of_non_metals_per_formula_unit": {"C9H11NO3": 1, "H2O2": 2}, "dimensions_of_bonding": 0, "is_polar": true, "nearest_neighbours_Å": {"H–O": 0.98, "H–N": 1.03, "C–H": 1.08, "C–O": 1.25, "C–C": 1.39}, "neighbours": {"C1": "2 H at 1.09 Å (107° apart) and 2 C at 1.50 and 1.54 Å (C–C–C 113°)", "C2": "1 H at 1.09 Å, 1 N at 1.48 Å and 2 C at 1.53 and 1.54 Å", "C3, C6, C7 and C9": "1 H at 1.08 to 1.09 Å and 2 C at 1.39 to 1.40 Å (C–C–C 119 to 121°)", "C4": "3 C (2 at 1.40 and 1 at 1.50 Å)", "C5": "2 O at 1.25 and 1.26 Å (125° apart) and 1 C at 1.53 Å", "C8": "1 O at 1.36 Å and 2 C at 1.39 Å", "H1, H2, H4, H5, H7, H9 and H13": "1 C at 1.08 to 1.09 Å", "H3, H14 and H15": "1 O at 0.98 to 1.00 Å, facing 1 O at 1.58 to 1.73 Å (O–H···O 166 to 178°)", "H6": "1 N at 1.05 Å, facing 1 O at 1.72 Å (N–H···O 175°)", "H8 and H10": "1 O at 0.98 Å, facing 1 O at 1.76 to 1.90 Å (O–H···O 160 to 164°)", "H11 and H12": "1 N at 1.03 Å, facing 1 O at 2.05 to 2.22 Å (N–H···O 123 to 128°)", "O1 and O5": "1 C at 1.25 to 1.26 Å", "O2, O3, O4 and O6": "1 H at 0.98 to 1.00 Å and 1 O at 1.45 Å", "O7": "1 H at 1.00 Å and 1 C at 1.36 Å", "N": "3 H (2 at 1.03 and 1 at 1.05 Å) and 1 C at 1.48 Å"}, "lowest_mixture_of_other_formulas": [{"formula": "H2O", "space_group": "R-3", "share_of_atoms": 0.469, "formation_energy_eV_per_atom": -1.067, "structure_is_from": "the Materials Project"}, {"formula": "(NH4)2CO3·H2O", "space_group": "Pnma", "share_of_atoms": 0.266, "formation_energy_eV_per_atom": -0.855, "structure_is_from": "OQMD"}, {"formula": "C", "share_of_atoms": 0.266}], "energy_above_that_mixture_meV_per_atom": 324}, "structure": {"cell": {"a": 8.514, "b": 5.897, "c": 10.701, "beta": 94.97}, "sites": [["C", "2a", 0.0604, 0, 0.2885], ["C", "2a", 0.1419, 0.0541, 0.169], ["C", "2a", 0.1666, 0.2361, 0.4722], ["C", "2a", 0.1661, 0.0304, 0.4073], ["C", "2a", 0.2206, 0.287, 0.1782], ["C", "2a", 0.266, 0.2705, 0.5801], ["C", "2a", 0.2687, 0.8596, 0.454], ["C", "2a", 0.3666, 0.0977, 0.6258], ["C", "2a", 0.369, 0.8915, 0.5622], ["H", "2a", 0.0411, 0.6129, 0.71], ["H", "2a", 0.0144, 0.8271, 0.2799], ["H", "2a", 0.0532, 0.9232, 0.8336], ["H", "2a", 0.0554, 0.0495, 0.0875], ["H", "2a", 0.0866, 0.3703, 0.4381], ["H", "2a", 0.2185, 0.7168, 0.1562], ["H", "2a", 0.2668, 0.4297, 0.6307], ["H", "2a", 0.2694, 0.6429, 0.8753], ["H", "2a", 0.2694, 0.6968, 0.4064], ["H", "2a", 0.3074, 0.1555, 0.8557], ["H", "2a", 0.3055, 0.8975, 0.0621], ["H", "2a", 0.3598, 0.8967, 0.2126], ["H", "2a", 0.4478, 0.7572, 0.5979], ["H", "2a", 0.4768, 0.2251, 0.0674], ["H", "2a", 0.4754, 0.5049, 0.2399], ["O", "2a", 0.1319, 0.4582, 0.1765], ["O", "2a", 0.1703, 0.9006, 0.8441], ["O", "2a", 0.219, 0.1134, 0.904], ["O", "2a", 0.3479, 0.5272, 0.9028], ["O", "2a", 0.3683, 0.2916, 0.1922], ["O", "2a", 0.4492, 0.6621, 0.9891], ["O", "2a", 0.4573, 0.1385, 0.7343], ["N", "2a", 0.2633, 0.8812, 0.1488]], "relaxed_in": "r²SCAN+rVV10", "before_relaxation": {"source": "a measured one from the Crystallography Open Database", "space_group": "P2_1", "cell": {"a": 8.7, "b": 5.933, "c": 10.929, "beta": 94.65}, "sites": [["C", "2a", 0.0679, 0, 0.2955], ["C", "2a", 0.1456, 0.0528, 0.1767], ["C", "2a", 0.1713, 0.2333, 0.4763], ["C", "2a", 0.1719, 0.0291, 0.4118], ["C", "2a", 0.2231, 0.2859, 0.1845], ["C", "2a", 0.2674, 0.2655, 0.5829], ["C", "2a", 0.2716, 0.8602, 0.457], ["C", "2a", 0.3652, 0.0931, 0.6268], ["C", "2a", 0.3686, 0.8897, 0.5637], ["H", "2a", 0.0228, 0.5998, 0.7005], ["H", "2a", 0.03, 0.8426, 0.2914], ["H", "2a", 0.05, 0.9391, 0.851], ["H", "2a", 0.0652, 0.0522, 0.1059], ["H", "2a", 0.1044, 0.3513, 0.4468], ["H", "2a", 0.214, 0.7321, 0.161], ["H", "2a", 0.2662, 0.4049, 0.6256], ["H", "2a", 0.269, 0.6571, 0.867], ["H", "2a", 0.2738, 0.7211, 0.4141], ["H", "2a", 0.29, 0.1431, 0.864], ["H", "2a", 0.3, 0.8991, 0.081], ["H", "2a", 0.354, 0.9121, 0.211], ["H", "2a", 0.4362, 0.7723, 0.5931], ["H", "2a", 0.48, 0.1981, 0.067], ["H", "2a", 0.486, 0.5321, 0.244], ["O", "2a", 0.1356, 0.4552, 0.1838], ["O", "2a", 0.161, 0.9121, 0.8644], ["O", "2a", 0.211, 0.1318, 0.9099], ["O", "2a", 0.3477, 0.548, 0.8808], ["O", "2a", 0.3664, 0.2909, 0.1944], ["O", "2a", 0.4416, 0.6538, 0.9804], ["O", "2a", 0.4536, 0.1331, 0.7346], ["N", "2a", 0.2647, 0.8791, 0.1545]]}}, "measured": ["Measured at 150 K: a = 8.700 Å, b = 5.933 Å, c = 10.929 Å and β = 94.65° (Prikhodchenko et al., CrystEngComm, 2011; COD 7205612). The relaxed volume is 4.8% smaller. In the measured cell, the relaxed fractional coordinates put every atom within 0.27 Å of its measured place."], "notes_on_the_results": {"notes": ["DFT reaches this structure both by itself and after a learned potential has taken the relaxation's first steps. No distortion of lower symmetry was looked for, except any that an order of spins or orbitals brings, so the crystal may be unstable against one.", "The strongest bonds, judged by their lengths, form separate C₉H₁₁O₃N and H₂O₂ groups, and the shortest contact between those is H–O at 1.58 Å. Between atoms other than H it is O–O at 2.59 Å.", "No moments survive from a start with parallel spins.", "The band gap is indirect, from Γ to the zone-boundary point k = (0, 0, 0.5). At their nearest, the two edges' k-points lie 0.29 Å⁻¹ apart. The least direct gap lies at Γ. Here k is in the reciprocal axes of the conventional cell."]}, "run_times": {"relaxation_and_ground_state": ["The learned potential PET-MAD, first guess at the structure, which DFT may not use (64 atoms): 46 s on 4 vCPUs (AMD EPYC).", "r²SCAN+rVV10 single point, 2 runs (64 atoms, 18 k-points, spin-polarised): 18 to 27 s each on 16 vCPUs (AMD EPYC).", "r²SCAN+rVV10 relaxation, 3 runs (64 atoms): from 23 s (12 k-points, 10 steps) to 47 s (18 k-points, 16 steps) on 16 vCPUs (AMD EPYC), summing to 99 s.", "r²SCAN+rVV10 single point with band energies, 2 runs (64 atoms, 18 k-points): 16 s (bands at 21 k-points) and 27 s (bands at 55 k-points) on 16 vCPUs (AMD EPYC).", "Together these used 53 vCPU-minutes."]}}